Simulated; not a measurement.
{"formula": "IrSn3S", "space_group": "C2/c", "property": "refractive index and optical absorption", "method": {"name": "r²SCAN by independent particles, moved to HSE06's gap, without excitons, local fields, phonons or spin–orbit coupling", "program": "dft", "known_error": "In our tests on 54 crystals with direct gaps over 1.2 eV, it missed the refractive index measured below the gap by 3% on average, while Abbe numbers were about a quarter too high, and absorption near the edge was often only half the measured."}, "notes": ["The onsets share the error of HSE06's gap. In our tests on nine compounds of Pd, Pt or Ir without moments, none an oxide, fluoride or chloride, HSE06 missed the measured gap by 0.3 eV on average, either way.", "Coordinates of k are in the reciprocal axes of the conventional cell.", "The remaining notes are on the crystal's structure and ground state.", "The ground state's two gaps alone don't show whether spin–orbit coupling has inverted the bands."], "caution": "Some of these results are doubtful; see the notes after them.", "values": {"refractive_index_at_long_wavelengths": 4.33, "electronic_permittivity": 18.8, "refractive_index_at_589_nm": 4.63, "refractive_index_at_589_nm_by_polarisation": {"perpendicular to the ab plane": 4.29, "along a": 4.47, "along b": 5.13}, "birefringence_at_long_wavelengths": 0.489, "birefringence_at_589_nm": 0.836, "abbe_number": null, "onset_of_direct_absorption_at_1_per_μm_eV": 0.95, "onset_above_band_gap_eV": 0.51, "onset_of_direct_absorption_at_10_per_μm_eV": 1.31, "direct_absorption_at_589_nm_per_μm": 41, "efficiency_of_an_ideal_solar_cell_0.5_μm_thick_by_direct_absorption_percent": 9.8}, "structure": {"cell": {"a": 11.92, "b": 7.1, "c": 11.949, "beta": 109.49}, "sites": [["Ir", "4c", 0.25, 0.25, 0], ["Ir", "4e", 0, 0.241, 0.25], ["Sn", "8f", 0.0466, 0.1878, 0.0465], ["Sn", "8f", 0.1479, 0.4992, 0.8456], ["Sn", "8f", 0.1688, 0.0014, 0.8366], ["S", "8f", 0.1447, 0.2657, 0.6503]], "relaxed_in": "r²SCAN", "starting_structure": "a calculated one from the Alexandria database"}, "ground_state": {"method": "r²SCAN", "program": "dft", "energy_above_hull_meV_per_atom": 15, "magnetic_order": "none"}, "notes_on_the_results": {"notes": ["Every transition is moved up by 0.27 eV, which makes the least direct gap 0.48 eV, as in HSE06. The band gap in HSE06 is 0.44 eV, and without phonons nothing is absorbed between the two.", "The transition across r²SCAN's least direct gap, at the zone-boundary point k = (1, 0, 0), is allowed: its Kane energy 2|p|²/m is 1.47 eV, as a mean over polarisations.", "Direct absorption that is under 1 per μm, but can still matter in a thick piece, begins at the least direct gap of 0.48 eV.", "Some polarisation reaches 1 per μm at 0.50 eV, and at 1.20 eV all of them do, a spread of 0.69 eV. The first polarisation lies along b and the last at 30° from a, 90° apart.", "Up to 7 eV, the mean ε₂, smoothed by 0.1 eV, has a peak of 20 at 2.4 eV.", "Light of 589 nm lies above the direct gap, so the index there is the real part of a complex one, which we haven't tested and which can change fast with the wavelength. The mean index doesn't rise from 656 nm to 486, where it is 4.70 and 3.91, so it has no Abbe number.", "Sunlight (AM1.5G) offers 66.8 mA/cm² above the band gap of 0.44 eV, of which a film 500 nm thick on a mirror, with no reflection at its front, absorbs 57.0. With only the radiative loss of a perfect absorber with that gap, a film's efficiency would be 9.8%. That is as uncertain as the absorption near the edge.", "The shift exceeds the gap that it corrects, so the strength of the absorption near the edge is uncertain. If p, d or f levels of Ir form a band edge, spin–orbit coupling mixes them, which can shrink the spread between polarisations.", "Spin–orbit coupling, which is left out, widens the least direct gap by 0.09 eV, and may move the onsets by as much.", "The remaining notes are on the crystal's structure and ground state.", "In r²SCAN, a gap as narrow as this crystal's is often half the real one, or less."]}, "run_times": {"this_property": ["HSE06 single point with band energies, 2 runs (20 atoms, 32 k-points): 46 s (bands at 4 k-points) and 55 s (bands at 5 k-points) on 32 vCPUs (Intel Xeon).", "HSE06 single point (20 atoms, 32 k-points): 28 s on 32 vCPUs (Intel Xeon).", "r²SCAN single point with independent-particle optics (20 atoms, 75 k-points, 238 bands, k·p interpolation between the k-points): 31 s on 16 vCPUs (AMD EPYC).", "r²SCAN single point with independent-particle optics (20 atoms, 75 k-points, 1 k-point for the optics, 45 empty bands): 27 s on 16 vCPUs (Intel Xeon).", "Together these used 84 vCPU-minutes."]}}